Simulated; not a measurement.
{"formula": "NaCuTiS3", "space_group": "Pnma", "property": "point defect", "of": {"defect": "Cu vacancy"}, "method": {"name": "HSE06 supercell at one k-point, with the atoms held where r²SCAN left them after a search in PBEsol, and corrected for its size", "program": "VASP 6.6.1, with our DFT code for the band gap and the permittivities, and pydefect 0.10.1 for the correction"}, "notes": ["The remaining notes are on the crystal's structure and ground state.", "r²SCAN puts Cu's and Ag's filled d levels too high, so such a compound's gap is typically 0.6 to 1.1 eV too narrow, and can close."], "caution": "Some of these results are doubtful; see the notes after them.", "values": {}, "structure": {"cell": {"a": 12.886, "b": 3.572, "c": 9.587}, "sites": [["Na", "4c", 0.234, 0.25, 0.0421], ["Cu", "4c", 0.4885, 0.25, 0.5947], ["Ti", "4c", 0.0116, 0.25, 0.3258], ["S", "4c", 0.0948, 0.25, 0.5653], ["S", "4c", 0.3665, 0.25, 0.761], ["S", "4c", 0.401, 0.25, 0.3728]], "relaxed_in": "r²SCAN", "starting_structure": "a calculated one from the Materials Project"}, "ground_state": {"method": "r²SCAN", "program": "our DFT code", "energy_above_hull_meV_per_atom": 0, "magnetic_order": "none"}, "notes_on_the_results": {"notes": ["Charges from +1 to −1 were calculated, in a supercell of 72 atoms whose images lie 9.6 Å apart. There, at one mean-value k-point, away from Γ, VASP relaxed six defect structures with PBEsol, and then, with r²SCAN, the best at each charge that the defect held. A relaxation stops, often at its first step in the second functional, once it is predicted to gain under 4 meV more in the first or 8 meV in the second, and that gain is counted. One that runs out of steps may have up to 50 meV left. The size correction (after Kumagai and Oba) uses a static permittivity of 10 to 74 by axis, from our DFT code's perturbation theory with r²SCAN. That functional gives this crystal a direct gap of only 0.29 eV, so the permittivity is a rough one, from a coarse k-mesh that avoids the points of high symmetry.", "VASP then ran HSE06 on three of the defect's structures and on the perfect cell, with the atoms held. Those are the states that were stable in r²SCAN or might become so, and the hybrid hasn't tested any other charge. The valence-band top is the perfect cell's highest level, moved by r²SCAN's step from its k-point to the true top, and the gap of 1.0 eV is HSE06's by our DFT code.", "Its levels in HSE06 aren't settled, since not every run finished soundly.", "Counting from the valence-band top, the study from r²SCAN's energies, in the same gap, has (+1/0) at 0.22 eV; (0/−1) at 0.34 eV. Not all of that study's levels are settled.", "These further numbers aren't settled. By HSE06's own states, at 0 and −1, (0/−1) lies 0.13 eV above the valence-band top."], "on_the_method": {"known_error": "This sort of defect wasn't checked systematically, but donors' levels deeper than 0.1 eV were 0.3 eV from measured ones on average, and anion vacancies' 0.5 eV."}}, "run_times": {"this_property": ["Our DFT code, r²SCAN single point (24 atoms, 20 k-points): 12 s on 4 vCPUs (AMD EPYC).", "Our DFT code, HSE06 single point with band energies, 2 runs (24 atoms, 48 k-points): 2.6 min (bands at 1 k-point) and 3.3 min (bands at 5 k-points) on 32 vCPUs (AMD EPYC).", "Our DFT code, HSE06 single point (24 atoms, 48 k-points): 2.5 min on 32 vCPUs (AMD EPYC).", "Our DFT code, r²SCAN single point with band energies (24 atoms, 48 k-points, bands at 4 k-points): 13 s on 4 vCPUs (AMD EPYC).", "Our DFT code, r²SCAN DFPT permittivity and Born charges with their ground state (24 atoms, 24 k-points): 6.5 min on 16 vCPUs (AMD EPYC).", "Our DFT code, r²SCAN DFPT Γ-point phonons with their ground state (24 atoms, 24 k-points): 51 min on 16 vCPUs (AMD EPYC).", "pydefect, finite-size charge corrections, 10 runs: 2 to 4 s each on 4 vCPUs, summing to 32 s.", "Its runs, timed or not, include those on the perfect crystal, and the semilocal search for the defect's structures."]}}